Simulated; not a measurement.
{"formula": "C6H16CdN2O11", "space_group": "C2/c", "property": "spin–orbit splittings at the band edges", "method": {"name": "r²SCAN with spin–orbit coupling", "program": "dft", "known_error": "In our tests on 11 semiconductors with no atom heavier than tellurium, r²SCAN's split-off energies were typically 5% under the measured ones (in Carrier and Wei, arXiv:cond-mat/0403409), while its gaps are usually too narrow, and its spin splittings have had only one test against measurement (Sakano et al., arXiv:1205.3005)."}, "notes": ["The bands, and so the gap, were made self-consistent with spin–orbit coupling, with no atom moved.", "The crystal has an inversion, which with time reversal keeps every level twofold, so no band's spins are split.", "Coordinates of k are in the reciprocal axes of the conventional cell.", "The remaining notes are on the crystal's structure and ground state.", "The gap in r²SCAN+rVV10 is typically 20 to 30% too narrow, by our tests."], "values": {"r²SCAN_gap_without_the_coupling_eV": 4.08, "r²SCAN_gap_with_the_coupling_eV": 4.08, "valence_top_at": "near k = (0.44, 0, −0.5)", "conduction_bottom_at": "zone-boundary point k = (0.5, 0.5, −0.5)", "valence_spin_splitting_meV": 0, "valence_spin_splitting_coefficient_α_eV_Å": 0, "conduction_spin_splitting_meV": 0, "conduction_spin_splitting_coefficient_α_eV_Å": 0}, "structure": {"cell": {"a": 6.875, "b": 7.855, "c": 22.905, "beta": 94.4}, "sites": [["N", "8f", 0.1652, 0.1065, 0.4438], ["H", "8f", 0.0207, 0.1157, 0.4501], ["H", "8f", 0.0803, 0.0487, 0.2268], ["H", "8f", 0.0988, 0.0729, 0.8795], ["H", "8f", 0.1415, 0.4262, 0.9327], ["H", "8f", 0.1522, 0.3026, 0.1875], ["H", "8f", 0.169, 0.403, 0.0829], ["H", "8f", 0.2287, 0.1418, 0.1516], ["H", "8f", 0.2329, 0.428, 0.3942], ["Cd", "4e", 0, 0.6966, 0.25], ["C", "8f", 0.183, 0.4076, 0.6505], ["C", "8f", 0.2045, 0.3072, 0.5221], ["C", "8f", 0.2258, -0.0032, 0.3986], ["O", "4e", 0, 0.9746, 0.25], ["O", "8f", 0.0256, 0.314, 0.5247], ["O", "8f", 0.0929, 0.5008, 0.6852], ["O", "8f", 0.1974, 0.2504, 0.656], ["O", "8f", 0.2109, 0.1862, 0.1914], ["O", "8f", 0.2446, 0.0399, 0.0878]], "relaxed_in": "r²SCAN+rVV10", "starting_structure": "a measured one from the Crystallography Open Database"}, "ground_state": {"method": "r²SCAN+rVV10", "program": "dft", "energy_above_hull_meV_per_atom": 83, "magnetic_order": "none"}, "notes_on_the_results": {"notes": ["Without the coupling, neither edge is a threefold level that lies clear of the other bands, so no split-off energy is given.", "The remaining notes are on the crystal's structure and ground state.", "Its volume ends 7% smaller than in the measured structure from which it began. The calculation leaves out thermal and zero-point expansion."]}, "run_times": {"this_property": ["r²SCAN single point, 2 runs (72 atoms): 11 s (21 k-points) and 20 s (72 k-points) on 16 vCPUs (AMD EPYC).", "r²SCAN single point with band energies, 3 runs (72 atoms, 21 k-points): from 12 s (bands at 15 k-points) to 28 s (bands at 55 k-points) on 16 vCPUs (AMD EPYC), summing to 62 s.", "r²SCAN+SOC single point with band energies (72 atoms, 21 k-points, with a search for the band edges over many further k-points): 39 s on 16 vCPUs (AMD EPYC).", "Together these used 35 vCPU-minutes."]}}